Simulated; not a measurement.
{"material": "monolayer MoS₂ on TiN(100)", "family": "contacts to monolayer semiconductors", "design": {"channel": "MoS2", "contact": "TiN", "face": null}, "system": "monolayer MoS₂ on TiN(100)", "channel": "MoS₂", "contact": "TiN", "contact_structure": "rock salt", "contact_face": "(100)", "method": "One unstrained sheet on a slab of the contact, relaxed in r²SCAN+rVV10 by our DFT code, with 0.1 eV of Gaussian smearing, from a structure that the learned potential PET-MAD had chosen and relaxed. The free sheet's HSE06 band edges, with spin–orbit shifts from r²SCAN in VASP, are placed by the electrostatic potential at the sheet's innermost atoms. The values are the cells' weighted mean.", "check_against_measurements": {"summary": "Against published spectra of 18 monolayers on clean conductors (such as those of Bruix et al.), hole barriers were 0.20 eV off (root mean square, and 0.64 at worst), and the change from one channel to another 0.13 eV off, while three monolayer transistors' electron barriers (Xing et al. and Liu et al.) were 0.16 to 0.63 eV under the calculated ones. The change from one contact to another is much less sure: in those spectra it was 0.23 eV off, no better than predicting no change (0.20), and in devices, mostly of thicker flakes that were calculated as one sheet, it was 0.34 eV off against 0.42, a gain that rests on one laboratory's series, with only 5 of 14 large calculated changes measured at half their size or more. One more measured contact gave no result, as its relaxation didn't settle. A later comparison, with one spectrum each of MoSSe, WSSe, PtTe₂, phosphorene, arsenene and PbI₂ (such as that of Sakano et al.), was worse: their hole barriers were 0.38 eV off (0.73 for phosphorene), and a change of channel 0.41 eV, against 0.73 for predicting none. Beyond those, only the dichalcogenides of Mo and W, PtSe₂, InSe and GaSe were compared. The other properties, the metallic compounds and most of the other contacts weren't.", "properties": {"electron barrier": {"bar": "missed, with an error of 0.23 eV in a change of contact in spectra, against 0.20 for predicting no change, though it met the bar in devices and, over all the spectra, for a change of channel", "least_change_taken_as_resolved": "0.45 eV"}, "hole barrier": {"bar": "missed, with an error of 0.23 eV in a change of contact in spectra, against 0.20 for predicting no change, though it met the bar in devices and, over all the spectra, for a change of channel", "least_change_taken_as_resolved": "0.45 eV"}}, "failed": {"a barrier's change between two contacts, against spectra": "an error in a change of 0.23 eV, against a bar of 0.40 and 0.20 for predicting no change, though it beat that against devices"}}, "limits": "This is an ideal, clean and static contact to an undoped sheet, unlike a metal that is evaporated straight onto one. The free sheet's edges are moved rigidly, which leaves out the contact's screening of the gap and the mixing of their states. Barriers read from transistors can be far lower. Only pure Fe, Co and Ni have spin, and no charge density wave is looked for. The sheet can shift one thin slab's work function by up to about 0.3 eV.", "caution": "Some of these results are doubtful; see the notes after them.", "definitions": "The electron barrier is the sheet's conduction edge less the Fermi level, and the hole barrier the Fermi level less its valence edge. The spacing is between the two facing planes of atoms. The work of separation parts the two without letting either relax.", "free_sheet": {"structure": "2H", "lattice_A": [3.172, 3.172], "ionisation_energy_eV": 6.305, "electron_affinity_eV": 4.228}, "values": {"electron_barrier_eV": 0.134, "hole_barrier_eV": 1.944, "work_function_of_slab_underside_eV": 2.896, "vacuum_level_change_on_adding_sheet_eV": 1.451, "rigid_work_of_separation_J_per_m2": 0.733, "spacing_between_outer_planes_A": 2.912}, "cells": [{"contact_thickness": "5 planes", "contact_strains": [0.0428, 0.0034], "area_A2": 130.73, "weight": 0.5, "values": {"electron_barrier_eV": 0.135, "hole_barrier_eV": 1.942, "work_function_of_slab_underside_eV": 2.893, "vacuum_level_change_on_adding_sheet_eV": 1.455, "rigid_work_of_separation_J_per_m2": 0.742, "spacing_between_outer_planes_A": 2.898}, "largest_force_eV_per_A": 0.016, "structure_from_learned_potential": {"cell_A": [[-4.758, -8.242, 0.0], [11.103, -8.242, 0.0], [0.0, 0.0, 28.655]], "symbols": ["Mo", "S", "S", "Mo", "S", "S", "Mo", "S", "S", "Mo", "S", "S", "Mo", "S", "S", "Mo", "S", "S", "Mo", "S", "S", "Mo", "S", "S", "Mo", "S", "S", "Mo", "S", "S", "Mo", "S", "S", "Mo", "S", "S", "Mo", "S", "S", "Mo", "S", "S", "Mo", "S", "S", "Ti", "Ti", "Ti", "Ti", "Ti", "Ti", "Ti", "Ti", "Ti", "Ti", "Ti", "Ti", "Ti", "Ti", "N", "N", "N", "N", "N", "N", "N", "N", "N", "N", "N", "N", "N", "N", "Ti", "Ti", "Ti", "Ti", "Ti", "Ti", "Ti", "Ti", "Ti", "Ti", "Ti", "Ti", "Ti", "Ti", "N", "N", "N", "N", "N", "N", "N", "N", "N", "N", "N", "N", "N", "N", "Ti", "Ti", "Ti", "Ti", "Ti", "Ti", "Ti", "Ti", "Ti", "Ti", "Ti", "Ti", "Ti", "Ti", "N", "N", "N", "N", "N", "N", "N", "N", "N", "N", "N", "N", "N", "N", "Ti", "Ti", "Ti", "Ti", "Ti", "Ti", "Ti", "Ti", "Ti", "Ti", "Ti", "Ti", "Ti", "Ti", "N", "N", "N", "N", "N", "N", "N", "N", "N", "N", "N", "N", "N", "N", "Ti", "Ti", "Ti", "Ti", "Ti", "Ti", "Ti", "Ti", "Ti", "Ti", "Ti", "Ti", "Ti", "Ti", "N", "N", "N", "N", "N", "N", "N", "N", "N", "N", "N", "N", "N", "N"], "positions_A": [[1.886, -22.563, 20.088], [1.852, -20.708, 21.605], [1.926, -20.774, 18.493], [0.298, -19.828, 19.972], [0.262, -17.984, 21.523], [0.284, -18.004, 18.409], [-1.298, -17.054, 19.942], [-1.259, -15.23, 21.529], [-1.285, -15.203, 18.429], [6.646, -25.274, 20.001], [6.694, -23.463, 21.597], [6.638, -23.41, 18.501], [5.075, -22.533, 20.09], [5.072, -20.703, 21.641], [5.079, -20.709, 18.531], [3.472, -19.821, 20.063], [3.424, -17.978, 21.608], [3.472, -18.011, 18.5], [1.865, -17.081, 19.992], [1.864, -15.233, 21.545], [1.909, -15.268, 18.446], [0.314, -14.304, 19.961], [0.336, -12.468, 21.509], [0.315, -12.467, 18.389], [8.255, -22.521, 20.01], [8.286, -20.704, 21.582], [8.237, -20.667, 18.467], [6.662, -19.79, 20.065], [6.645, -17.972, 21.644], [6.63, -17.948, 18.536], [5.043, -17.075, 20.08], [5.025, -15.226, 21.624], [5.088, -15.273, 18.527], [3.471, -14.33, 20.008], [3.455, -12.47, 21.523], [3.508, -12.534, 18.403], [1.901, -11.558, 19.923], [1.902, -9.739, 21.51], [1.847, -9.692, 18.392], [9.842, -19.777, 19.983], [9.856, -17.974, 21.585], [9.782, -17.903, 18.472], [8.23, -17.046, 20.082], [8.242, -15.219, 21.655], [8.242, -15.211, 18.563], [-1.688, -8.852, 15.351], [-1.136, -5.891, 15.342], [-0.566, -2.948, 15.342], [0.002, -0.002, 15.341], [1.387, -9.433, 15.364], [1.925, -6.488, 15.343], [2.474, -3.55, 15.351], [3.837, -12.93, 15.364], [4.448, -9.999, 15.364], [4.981, -7.064, 15.344], [5.528, -4.123, 15.363], [6.903, -13.523, 15.348], [7.494, -10.585, 15.348], [8.039, -7.643, 15.342], [9.306, -9.412, 15.429], [5.1, -14.704, 15.428], [5.663, -11.763, 15.444], [6.246, -8.821, 15.441], [1.256, -1.775, 15.433], [-2.947, -7.067, 15.425], [8.718, -12.36, 15.43], [3.73, -5.303, 15.43], [-0.448, -10.609, 15.434], [0.112, -7.669, 15.427], [0.668, -4.721, 15.431], [6.796, -5.876, 15.428], [2.605, -11.186, 15.449], [3.178, -8.25, 15.444], [1.246, -1.766, 13.335], [-2.946, -7.064, 13.335], [-2.379, -4.121, 13.335], [9.29, -9.419, 13.335], [-0.453, -10.597, 13.335], [0.113, -7.653, 13.335], [0.68, -4.71, 13.335], [6.798, -5.887, 13.335], [2.606, -11.185, 13.335], [3.172, -8.242, 13.335], [3.739, -5.298, 13.335], [5.098, -14.718, 13.335], [5.665, -11.774, 13.335], [6.231, -8.831, 13.335], [7.478, -10.597, 13.347], [8.044, -7.653, 13.347], [3.852, -12.952, 13.347], [4.419, -10.008, 13.347], [-0.566, -2.944, 13.347], [11.103, -8.242, 13.347], [6.911, -13.54, 13.347], [1.926, -6.476, 13.347], [2.492, -3.532, 13.347], [-1.699, -8.831, 13.347], [-1.133, -5.887, 13.347], [4.985, -7.064, 13.347], [5.552, -4.121, 13.347], [1.36, -9.419, 13.347], [-0.566, -2.944, 11.236], [11.103, -8.242, 11.236], [6.911, -13.54, 11.236], [7.478, -10.597, 11.236], [2.492, -3.532, 11.236], [-1.699, -8.831, 11.236], [-1.133, -5.887, 11.236], [4.985, -7.064, 11.236], [5.552, -4.121, 11.236], [1.36, -9.419, 11.236], [1.926, -6.476, 11.236], [8.044, -7.653, 11.236], [3.852, -12.952, 11.236], [4.419, -10.008, 11.236], [5.665, -11.774, 11.234], [6.231, -8.831, 11.234], [6.798, -5.887, 11.234], [2.606, -11.185, 11.234], [8.724, -12.363, 11.234], [9.29, -9.419, 11.234], [5.098, -14.718, 11.234], [0.113, -7.653, 11.234], [0.68, -4.71, 11.234], [1.246, -1.766, 11.234], [-2.946, -7.064, 11.234], [3.172, -8.242, 11.234], [3.739, -5.298, 11.234], [-0.453, -10.597, 11.234], [8.724, -12.363, 9.142], [9.29, -9.419, 9.142], [5.098, -14.718, 9.142], [5.665, -11.774, 9.142], [0.68, -4.71, 9.142], [1.246, -1.766, 9.142], [-2.946, -7.064, 9.142], [3.172, -8.242, 9.142], [3.739, -5.298, 9.142], [-0.453, -10.597, 9.142], [0.113, -7.653, 9.142], [6.231, -8.831, 9.142], [6.798, -5.887, 9.142], [2.606, -11.185, 9.142], [3.852, -12.952, 9.128], [4.419, -10.008, 9.128], [4.985, -7.064, 9.128], [5.552, -4.121, 9.128], [6.911, -13.54, 9.128], [7.478, -10.597, 9.128], [8.044, -7.653, 9.128], [-1.699, -8.831, 9.128], [-1.133, -5.887, 9.128], [-0.566, -2.944, 9.128], [11.103, -8.242, 9.128], [1.36, -9.419, 9.128], [1.926, -6.476, 9.128], [2.492, -3.532, 9.128], [6.911, -13.54, 7.16], [7.478, -10.597, 7.16], [8.044, -7.653, 7.16], [3.852, -12.952, 7.16], [-1.133, -5.887, 7.16], [-0.566, -2.944, 7.16], [-4.758, -8.242, 7.16], [1.36, -9.419, 7.16], [1.926, -6.476, 7.16], [2.492, -3.532, 7.16], [-1.699, -8.831, 7.16], [4.419, -10.008, 7.16], [4.985, -7.064, 7.16], [0.793, -12.363, 7.16], [6.798, -5.887, 7.0], [2.606, -11.185, 7.0], [3.172, -8.242, 7.0], [3.739, -5.298, 7.0], [5.098, -14.718, 7.0], [5.665, -11.774, 7.0], [6.231, -8.831, 7.0], [1.246, -1.766, 7.0], [-2.946, -7.064, 7.0], [8.724, -12.363, 7.0], [9.29, -9.419, 7.0], [-0.453, -10.597, 7.0], [0.113, -7.653, 7.0], [0.68, -4.71, 7.0]]}, "structure_after_dft": {"cell_A": [[-4.758, -8.242, 0.0], [11.103, -8.242, 0.0], [0.0, 0.0, 28.655]], "symbols": ["Mo", "S", "S", "Mo", "S", "S", "Mo", "S", "S", "Mo", "S", "S", "Mo", "S", "S", "Mo", "S", "S", "Mo", "S", "S", "Mo", "S", "S", "Mo", "S", "S", "Mo", "S", "S", "Mo", "S", "S", "Mo", "S", "S", "Mo", "S", "S", "Mo", "S", "S", "Mo", "S", "S", "Ti", "Ti", "Ti", "Ti", "Ti", "Ti", "Ti", "Ti", "Ti", "Ti", "Ti", "Ti", "Ti", "Ti", "N", "N", "N", "N", "N", "N", "N", "N", "N", "N", "N", "N", "N", "N", "Ti", "Ti", "Ti", "Ti", "Ti", "Ti", "Ti", "Ti", "Ti", "Ti", "Ti", "Ti", "Ti", "Ti", "N", "N", "N", "N", "N", "N", "N", "N", "N", "N", "N", "N", "N", "N", "Ti", "Ti", "Ti", "Ti", "Ti", "Ti", "Ti", "Ti", "Ti", "Ti", "Ti", "Ti", "Ti", "Ti", "N", "N", "N", "N", "N", "N", "N", "N", "N", "N", "N", "N", "N", "N", "Ti", "Ti", "Ti", "Ti", "Ti", "Ti", "Ti", "Ti", "Ti", "Ti", "Ti", "Ti", "Ti", "Ti", "N", "N", "N", "N", "N", "N", "N", "N", "N", "N", "N", "N", "N", "N", "Ti", "Ti", "Ti", "Ti", "Ti", "Ti", "Ti", "Ti", "Ti", "Ti", "Ti", "Ti", "Ti", "Ti", "N", "N", "N", "N", "N", "N", "N", "N", "N", "N", "N", "N", "N", "N"], "positions_A": [[1.889, -22.572, 19.989], [1.85, -20.708, 21.484], [1.938, -20.805, 18.366], [0.306, -19.836, 19.843], [0.253, -17.986, 21.382], [0.275, -18.014, 18.262], [-1.297, -17.045, 19.805], [-1.248, -15.219, 21.378], [-1.283, -15.193, 18.278], [6.649, -25.252, 19.87], [6.718, -23.448, 21.467], [6.634, -23.387, 18.371], [5.081, -22.526, 19.983], [5.086, -20.692, 21.519], [5.088, -20.707, 18.408], [3.474, -19.826, 19.948], [3.41, -17.983, 21.484], [3.467, -18.032, 18.367], [1.863, -17.091, 19.863], [1.858, -15.238, 21.405], [1.926, -15.282, 18.304], [0.325, -14.298, 19.814], [0.351, -12.46, 21.349], [0.336, -12.456, 18.228], [8.265, -22.5, 19.872], [8.314, -20.687, 21.435], [8.25, -20.64, 18.313], [6.674, -19.78, 19.943], [6.644, -17.972, 21.524], [6.629, -17.936, 18.414], [5.036, -17.08, 19.968], [5.016, -15.235, 21.511], [5.1, -15.286, 18.413], [3.479, -14.34, 19.884], [3.456, -12.472, 21.38], [3.528, -12.553, 18.257], [1.915, -11.549, 19.779], [1.906, -9.733, 21.362], [1.837, -9.673, 18.24], [9.857, -19.755, 19.835], [9.87, -17.968, 21.447], [9.772, -17.863, 18.327], [8.232, -17.034, 19.974], [8.252, -15.217, 21.551], [8.244, -15.205, 18.456], [-1.668, -8.875, 15.41], [-1.143, -5.894, 15.382], [-0.575, -2.952, 15.386], [0.01, -0.003, 15.387], [1.414, -9.438, 15.426], [1.923, -6.491, 15.384], [2.448, -3.564, 15.408], [3.817, -12.915, 15.425], [4.48, -9.99, 15.421], [4.978, -7.063, 15.386], [5.498, -4.126, 15.425], [6.892, -13.499, 15.402], [7.512, -10.569, 15.398], [8.037, -7.635, 15.386], [9.313, -9.406, 15.47], [5.099, -14.699, 15.458], [5.666, -11.755, 15.476], [6.254, -8.815, 15.475], [1.254, -1.78, 15.469], [-2.949, -7.067, 15.456], [8.712, -12.355, 15.473], [3.719, -5.309, 15.474], [-0.454, -10.616, 15.471], [0.109, -7.676, 15.46], [0.655, -4.727, 15.475], [6.791, -5.874, 15.464], [2.607, -11.185, 15.471], [3.181, -8.252, 15.468], [1.246, -1.766, 13.388], [-2.946, -7.064, 13.388], [-2.379, -4.121, 13.388], [9.29, -9.419, 13.388], [-0.453, -10.597, 13.388], [0.113, -7.653, 13.388], [0.68, -4.71, 13.388], [6.798, -5.887, 13.388], [2.606, -11.185, 13.388], [3.172, -8.242, 13.388], [3.739, -5.298, 13.388], [5.098, -14.718, 13.388], [5.665, -11.774, 13.388], [6.231, -8.831, 13.388], [7.478, -10.597, 13.395], [8.044, -7.653, 13.395], [3.852, -12.952, 13.395], [4.419, -10.008, 13.395], [-0.566, -2.944, 13.395], [11.103, -8.242, 13.395], [6.911, -13.54, 13.395], [1.926, -6.476, 13.395], [2.492, -3.532, 13.395], [-1.699, -8.831, 13.395], [-1.133, -5.887, 13.395], [4.985, -7.064, 13.395], [5.552, -4.121, 13.395], [1.36, -9.419, 13.395], [-0.566, -2.944, 11.284], [11.103, -8.242, 11.284], [6.911, -13.54, 11.284], [7.478, -10.597, 11.284], [2.492, -3.532, 11.284], [-1.699, -8.831, 11.284], [-1.133, -5.887, 11.284], [4.985, -7.064, 11.284], [5.552, -4.121, 11.284], [1.36, -9.419, 11.284], [1.926, -6.476, 11.284], [8.044, -7.653, 11.284], [3.852, -12.952, 11.284], [4.419, -10.008, 11.284], [5.665, -11.774, 11.288], [6.231, -8.831, 11.288], [6.798, -5.887, 11.288], [2.606, -11.185, 11.288], [8.724, -12.363, 11.288], [9.29, -9.419, 11.288], [5.098, -14.718, 11.288], [0.113, -7.653, 11.288], [0.68, -4.71, 11.288], [1.246, -1.766, 11.288], [-2.946, -7.064, 11.288], [3.172, -8.242, 11.288], [3.739, -5.298, 11.288], [-0.453, -10.597, 11.288], [8.724, -12.363, 9.194], [9.29, -9.419, 9.194], [5.098, -14.718, 9.194], [5.665, -11.774, 9.194], [0.68, -4.71, 9.194], [1.246, -1.766, 9.194], [-2.946, -7.064, 9.194], [3.172, -8.242, 9.194], [3.739, -5.298, 9.194], [-0.453, -10.597, 9.194], [0.113, -7.653, 9.194], [6.231, -8.831, 9.194], [6.798, -5.887, 9.194], [2.606, -11.185, 9.194], [3.852, -12.952, 9.187], [4.419, -10.008, 9.187], [4.985, -7.064, 9.187], [5.552, -4.121, 9.187], [6.911, -13.54, 9.187], [7.478, -10.597, 9.187], [8.044, -7.653, 9.187], [-1.699, -8.831, 9.187], [-1.133, -5.887, 9.187], [-0.566, -2.944, 9.187], [11.103, -8.242, 9.187], [1.36, -9.419, 9.187], [1.926, -6.476, 9.187], [2.492, -3.532, 9.187], [6.911, -13.54, 7.21], [7.478, -10.597, 7.21], [8.044, -7.653, 7.21], [3.852, -12.952, 7.21], [-1.133, -5.887, 7.21], [-0.566, -2.944, 7.21], [-4.758, -8.242, 7.21], [1.36, -9.419, 7.21], [1.926, -6.476, 7.21], [2.492, -3.532, 7.21], [-1.699, -8.831, 7.21], [4.419, -10.008, 7.21], [4.985, -7.064, 7.21], [0.793, -12.363, 7.21], [6.798, -5.887, 7.057], [2.606, -11.185, 7.057], [3.172, -8.242, 7.057], [3.739, -5.298, 7.057], [5.098, -14.718, 7.057], [5.665, -11.774, 7.057], [6.231, -8.831, 7.057], [1.246, -1.766, 7.057], [-2.946, -7.064, 7.057], [8.724, -12.363, 7.057], [9.29, -9.419, 7.057], [-0.453, -10.597, 7.057], [0.113, -7.653, 7.057], [0.68, -4.71, 7.057]]}}, {"contact_thickness": "6 planes", "contact_strains": [0.0428, 0.0034], "area_A2": 130.73, "weight": 0.5, "values": {"electron_barrier_eV": 0.132, "hole_barrier_eV": 1.946, "work_function_of_slab_underside_eV": 2.9, "vacuum_level_change_on_adding_sheet_eV": 1.447, "rigid_work_of_separation_J_per_m2": 0.723, "spacing_between_outer_planes_A": 2.926}, "largest_force_eV_per_A": 0.031, "structure_from_learned_potential": {"cell_A": [[-4.758, -8.242, 0.0], [11.103, -8.242, 0.0], [0.0, 0.0, 30.764]], "symbols": ["Mo", "S", "S", "Mo", "S", "S", "Mo", "S", "S", "Mo", "S", "S", "Mo", "S", "S", "Mo", "S", "S", "Mo", "S", "S", "Mo", "S", "S", "Mo", "S", "S", "Mo", "S", "S", "Mo", "S", "S", "Mo", "S", "S", "Mo", "S", "S", "Mo", "S", "S", "Mo", "S", "S", "Ti", "Ti", "Ti", "Ti", "Ti", "Ti", "Ti", "Ti", "Ti", "Ti", "Ti", "Ti", "Ti", "Ti", "N", "N", "N", "N", "N", "N", "N", "N", "N", "N", "N", "N", "N", "N", "Ti", "Ti", "Ti", "Ti", "Ti", "Ti", "Ti", "Ti", "Ti", "Ti", "Ti", "Ti", "Ti", "Ti", "N", "N", "N", "N", "N", "N", "N", "N", "N", "N", "N", "N", "N", "N", "Ti", "Ti", "Ti", "Ti", "Ti", "Ti", "Ti", "Ti", "Ti", "Ti", "Ti", "Ti", "Ti", "Ti", "N", "N", "N", "N", "N", "N", "N", "N", "N", "N", "N", "N", "N", "N", "Ti", "Ti", "Ti", "Ti", "Ti", "Ti", "Ti", "Ti", "Ti", "Ti", "Ti", "Ti", "Ti", "Ti", "N", "N", "N", "N", "N", "N", "N", "N", "N", "N", "N", "N", "N", "N", "Ti", "Ti", "Ti", "Ti", "Ti", "Ti", "Ti", "Ti", "Ti", "Ti", "Ti", "Ti", "Ti", "Ti", "N", "N", "N", "N", "N", "N", "N", "N", "N", "N", "N", "N", "N", "N", "Ti", "Ti", "Ti", "Ti", "Ti", "Ti", "Ti", "Ti", "Ti", "Ti", "Ti", "Ti", "Ti", "Ti", "N", "N", "N", "N", "N", "N", "N", "N", "N", "N", "N", "N", "N", "N"], "positions_A": [[8.094, -23.204, 22.205], [8.086, -21.37, 23.75], [8.104, -21.387, 20.641], [6.491, -20.492, 22.162], [6.441, -18.647, 23.702], [6.492, -18.685, 20.593], [4.886, -17.748, 22.085], [4.89, -15.902, 23.643], [4.926, -15.929, 20.544], [12.829, -25.958, 22.049], [12.871, -24.138, 23.641], [12.835, -24.102, 20.542], [11.276, -23.187, 22.131], [11.306, -21.37, 23.701], [11.261, -21.335, 20.588], [9.681, -20.461, 22.18], [9.658, -18.64, 23.752], [9.655, -18.625, 20.644], [8.062, -17.746, 22.178], [8.042, -15.896, 23.721], [8.108, -15.946, 20.623], [6.493, -14.996, 22.103], [6.483, -13.138, 23.621], [6.528, -13.196, 20.502], [14.44, -23.208, 22.07], [14.468, -21.376, 23.622], [14.438, -21.366, 20.503], [12.865, -20.443, 22.103], [12.876, -18.64, 23.704], [12.806, -18.571, 20.591], [11.25, -17.717, 22.196], [11.255, -15.888, 23.764], [11.265, -15.888, 20.673], [9.663, -14.993, 22.188], [9.629, -13.135, 23.701], [9.708, -13.208, 20.588], [8.08, -12.252, 22.065], [8.047, -10.41, 23.619], [8.059, -10.422, 20.504], [16.029, -20.462, 22.032], [16.033, -18.647, 23.622], [15.969, -18.592, 20.504], [14.427, -17.697, 22.12], [14.472, -15.887, 23.716], [14.418, -15.835, 20.62], [-1.698, -8.83, 17.447], [-1.143, -5.867, 17.457], [-0.548, -2.929, 17.456], [-0.004, 0.011, 17.448], [1.369, -9.44, 17.455], [1.923, -6.477, 17.449], [2.495, -3.534, 17.448], [3.828, -12.956, 17.467], [4.443, -10.024, 17.469], [4.985, -7.077, 17.45], [5.535, -4.138, 17.454], [6.894, -13.521, 17.471], [7.508, -10.59, 17.471], [8.041, -7.654, 17.45], [9.304, -9.411, 17.551], [5.096, -14.708, 17.537], [5.665, -11.776, 17.555], [6.235, -8.84, 17.55], [1.262, -1.756, 17.537], [-2.944, -7.049, 17.537], [8.722, -12.352, 17.555], [3.727, -5.308, 17.539], [-0.444, -10.604, 17.54], [0.113, -7.653, 17.534], [0.675, -4.704, 17.538], [6.788, -5.894, 17.539], [2.61, -11.198, 17.542], [3.171, -8.257, 17.535], [1.246, -1.766, 15.442], [-2.946, -7.064, 15.442], [-2.379, -4.121, 15.442], [9.29, -9.419, 15.442], [-0.453, -10.597, 15.442], [0.113, -7.653, 15.442], [0.68, -4.71, 15.442], [6.798, -5.887, 15.442], [2.606, -11.185, 15.442], [3.172, -8.242, 15.442], [3.739, -5.298, 15.442], [5.098, -14.718, 15.442], [5.665, -11.774, 15.442], [6.231, -8.831, 15.442], [7.478, -10.597, 15.457], [8.044, -7.653, 15.457], [3.852, -12.952, 15.457], [4.419, -10.008, 15.457], [-0.566, -2.944, 15.457], [11.103, -8.242, 15.457], [6.911, -13.54, 15.457], [1.926, -6.476, 15.457], [2.492, -3.532, 15.457], [-1.699, -8.831, 15.457], [-1.133, -5.887, 15.457], [4.985, -7.064, 15.457], [5.552, -4.121, 15.457], [1.36, -9.419, 15.457], [-0.566, -2.944, 13.363], [11.103, -8.242, 13.363], [6.911, -13.54, 13.363], [7.478, -10.597, 13.363], [2.492, -3.532, 13.363], [-1.699, -8.831, 13.363], [-1.133, -5.887, 13.363], [4.985, -7.064, 13.363], [5.552, -4.121, 13.363], [1.36, -9.419, 13.363], [1.926, -6.476, 13.363], [8.044, -7.653, 13.363], [3.852, -12.952, 13.363], [4.419, -10.008, 13.363], [5.665, -11.774, 13.323], [6.231, -8.831, 13.323], [6.798, -5.887, 13.323], [2.606, -11.185, 13.323], [8.724, -12.363, 13.323], [9.29, -9.419, 13.323], [5.098, -14.718, 13.323], [0.113, -7.653, 13.323], [0.68, -4.71, 13.323], [1.246, -1.766, 13.323], [-2.946, -7.064, 13.323], [3.172, -8.242, 13.323], [3.739, -5.298, 13.323], [-0.453, -10.597, 13.323], [8.724, -12.363, 11.218], [9.29, -9.419, 11.218], [5.098, -14.718, 11.218], [5.665, -11.774, 11.218], [0.68, -4.71, 11.218], [1.246, -1.766, 11.218], [-2.946, -7.064, 11.218], [3.172, -8.242, 11.218], [3.739, -5.298, 11.218], [-0.453, -10.597, 11.218], [0.113, -7.653, 11.218], [6.231, -8.831, 11.218], [6.798, -5.887, 11.218], [2.606, -11.185, 11.218], [3.852, -12.952, 11.253], [4.419, -10.008, 11.253], [4.985, -7.064, 11.253], [5.552, -4.121, 11.253], [6.911, -13.54, 11.253], [7.478, -10.597, 11.253], [8.044, -7.653, 11.253], [-1.699, -8.831, 11.253], [-1.133, -5.887, 11.253], [-0.566, -2.944, 11.253], [11.103, -8.242, 11.253], [1.36, -9.419, 11.253], [1.926, -6.476, 11.253], [2.492, -3.532, 11.253], [6.911, -13.54, 9.143], [7.478, -10.597, 9.143], [8.044, -7.653, 9.143], [3.852, -12.952, 9.143], [-1.133, -5.887, 9.143], [-0.566, -2.944, 9.143], [-4.758, -8.242, 9.143], [1.36, -9.419, 9.143], [1.926, -6.476, 9.143], [2.492, -3.532, 9.143], [-1.699, -8.831, 9.143], [4.419, -10.008, 9.143], [4.985, -7.064, 9.143], [0.793, -12.363, 9.143], [6.798, -5.887, 9.126], [2.606, -11.185, 9.126], [3.172, -8.242, 9.126], [3.739, -5.298, 9.126], [5.098, -14.718, 9.126], [5.665, -11.774, 9.126], [6.231, -8.831, 9.126], [1.246, -1.766, 9.126], [-2.946, -7.064, 9.126], [8.724, -12.363, 9.126], [9.29, -9.419, 9.126], [-0.453, -10.597, 9.126], [0.113, -7.653, 9.126], [0.68, -4.71, 9.126], [5.098, -14.718, 7.161], [5.665, -11.774, 7.161], [6.231, -8.831, 7.161], [6.798, -5.887, 7.161], [-2.946, -7.064, 7.161], [8.724, -12.363, 7.161], [9.29, -9.419, 7.161], [-0.453, -10.597, 7.161], [0.113, -7.653, 7.161], [0.68, -4.71, 7.161], [1.246, -1.766, 7.161], [2.606, -11.185, 7.161], [3.172, -8.242, 7.161], [3.739, -5.298, 7.161], [4.985, -7.064, 7.0], [5.552, -4.121, 7.0], [1.36, -9.419, 7.0], [1.926, -6.476, 7.0], [8.044, -7.653, 7.0], [3.852, -12.952, 7.0], [4.419, -10.008, 7.0], [-0.566, -2.944, 7.0], [11.103, -8.242, 7.0], [6.911, -13.54, 7.0], [7.478, -10.597, 7.0], [2.492, -3.532, 7.0], [-1.699, -8.831, 7.0], [-1.133, -5.887, 7.0]]}, "structure_after_dft": {"cell_A": [[-4.758, -8.242, 0.0], [11.103, -8.242, 0.0], [0.0, 0.0, 30.764]], "symbols": ["Mo", "S", "S", "Mo", "S", "S", "Mo", "S", "S", "Mo", "S", "S", "Mo", "S", "S", "Mo", "S", "S", "Mo", "S", "S", "Mo", "S", "S", "Mo", "S", "S", "Mo", "S", "S", "Mo", "S", "S", "Mo", "S", "S", "Mo", "S", "S", "Mo", "S", "S", "Mo", "S", "S", "Ti", "Ti", "Ti", "Ti", "Ti", "Ti", "Ti", "Ti", "Ti", "Ti", "Ti", "Ti", "Ti", "Ti", "N", "N", "N", "N", "N", "N", "N", "N", "N", "N", "N", "N", "N", "N", "Ti", "Ti", "Ti", "Ti", "Ti", "Ti", "Ti", "Ti", "Ti", "Ti", "Ti", "Ti", "Ti", "Ti", "N", "N", "N", "N", "N", "N", "N", "N", "N", "N", "N", "N", "N", "N", "Ti", "Ti", "Ti", "Ti", "Ti", "Ti", "Ti", "Ti", "Ti", "Ti", "Ti", "Ti", "Ti", "Ti", "N", "N", "N", "N", "N", "N", "N", "N", "N", "N", "N", "N", "N", "N", "Ti", "Ti", "Ti", "Ti", "Ti", "Ti", "Ti", "Ti", "Ti", "Ti", "Ti", "Ti", "Ti", "Ti", "N", "N", "N", "N", "N", "N", "N", "N", "N", "N", "N", "N", "N", "N", "Ti", "Ti", "Ti", "Ti", "Ti", "Ti", "Ti", "Ti", "Ti", "Ti", "Ti", "Ti", "Ti", "Ti", "N", "N", "N", "N", "N", "N", "N", "N", "N", "N", "N", "N", "N", "N", "Ti", "Ti", "Ti", "Ti", "Ti", "Ti", "Ti", "Ti", "Ti", "Ti", "Ti", "Ti", "Ti", "Ti", "N", "N", "N", "N", "N", "N", "N", "N", "N", "N", "N", "N", "N", "N"], "positions_A": [[8.097, -23.201, 22.083], [8.094, -21.364, 23.613], [8.111, -21.391, 20.504], [6.494, -20.494, 22.03], [6.431, -18.649, 23.563], [6.49, -18.699, 20.446], [4.887, -17.751, 21.944], [4.888, -15.902, 23.489], [4.937, -15.936, 20.387], [12.831, -25.948, 21.902], [12.883, -24.127, 23.481], [12.832, -24.089, 20.381], [11.282, -23.171, 21.985], [11.328, -21.357, 23.545], [11.267, -21.317, 20.428], [9.689, -20.456, 22.046], [9.655, -18.64, 23.615], [9.653, -18.622, 20.508], [8.056, -17.749, 22.048], [8.036, -15.901, 23.587], [8.12, -15.956, 20.488], [6.501, -15.002, 21.962], [6.485, -13.138, 23.465], [6.545, -13.204, 20.344], [14.448, -23.199, 21.912], [14.482, -21.367, 23.453], [14.452, -21.353, 20.332], [12.875, -20.427, 21.947], [12.886, -18.636, 23.553], [12.799, -18.542, 20.437], [11.25, -17.71, 22.07], [11.259, -15.888, 23.641], [11.267, -15.885, 20.547], [9.666, -14.999, 22.067], [9.628, -13.135, 23.563], [9.719, -13.229, 20.446], [8.088, -12.254, 21.926], [8.043, -10.408, 23.469], [8.056, -10.425, 20.349], [16.038, -20.452, 21.877], [16.038, -18.641, 23.464], [15.964, -18.573, 20.343], [14.43, -17.682, 21.978], [14.489, -15.878, 23.574], [14.412, -15.818, 20.479], [-1.692, -8.829, 17.452], [-1.152, -5.848, 17.469], [-0.532, -2.918, 17.465], [-0.003, 0.014, 17.452], [1.384, -9.456, 17.469], [1.917, -6.475, 17.449], [2.49, -3.533, 17.453], [3.804, -12.962, 17.485], [4.462, -10.031, 17.487], [4.983, -7.08, 17.45], [5.516, -4.149, 17.468], [6.876, -13.512, 17.487], [7.531, -10.585, 17.484], [8.04, -7.655, 17.452], [9.31, -9.408, 17.542], [5.092, -14.706, 17.536], [5.663, -11.776, 17.54], [6.237, -8.844, 17.536], [1.269, -1.752, 17.542], [-2.944, -7.045, 17.529], [8.723, -12.347, 17.541], [3.717, -5.312, 17.545], [-0.443, -10.606, 17.539], [0.113, -7.653, 17.527], [0.67, -4.7, 17.543], [6.779, -5.899, 17.545], [2.605, -11.204, 17.542], [3.169, -8.262, 17.531], [1.246, -1.766, 15.45], [-2.946, -7.064, 15.45], [-2.379, -4.121, 15.45], [9.29, -9.419, 15.45], [-0.453, -10.597, 15.45], [0.113, -7.653, 15.45], [0.68, -4.71, 15.45], [6.798, -5.887, 15.45], [2.606, -11.185, 15.45], [3.172, -8.242, 15.45], [3.739, -5.298, 15.45], [5.098, -14.718, 15.45], [5.665, -11.774, 15.45], [6.231, -8.831, 15.45], [7.478, -10.597, 15.483], [8.044, -7.653, 15.483], [3.852, -12.952, 15.483], [4.419, -10.008, 15.483], [-0.566, -2.944, 15.483], [11.103, -8.242, 15.483], [6.911, -13.54, 15.483], [1.926, -6.476, 15.483], [2.492, -3.532, 15.483], [-1.699, -8.831, 15.483], [-1.133, -5.887, 15.483], [4.985, -7.064, 15.483], [5.552, -4.121, 15.483], [1.36, -9.419, 15.483], [-0.566, -2.944, 13.382], [11.103, -8.242, 13.382], [6.911, -13.54, 13.382], [7.478, -10.597, 13.382], [2.492, -3.532, 13.382], [-1.699, -8.831, 13.382], [-1.133, -5.887, 13.382], [4.985, -7.064, 13.382], [5.552, -4.121, 13.382], [1.36, -9.419, 13.382], [1.926, -6.476, 13.382], [8.044, -7.653, 13.382], [3.852, -12.952, 13.382], [4.419, -10.008, 13.382], [5.665, -11.774, 13.347], [6.231, -8.831, 13.347], [6.798, -5.887, 13.347], [2.606, -11.185, 13.347], [8.724, -12.363, 13.347], [9.29, -9.419, 13.347], [5.098, -14.718, 13.347], [0.113, -7.653, 13.347], [0.68, -4.71, 13.347], [1.246, -1.766, 13.347], [-2.946, -7.064, 13.347], [3.172, -8.242, 13.347], [3.739, -5.298, 13.347], [-0.453, -10.597, 13.347], [8.724, -12.363, 11.258], [9.29, -9.419, 11.258], [5.098, -14.718, 11.258], [5.665, -11.774, 11.258], [0.68, -4.71, 11.258], [1.246, -1.766, 11.258], [-2.946, -7.064, 11.258], [3.172, -8.242, 11.258], [3.739, -5.298, 11.258], [-0.453, -10.597, 11.258], [0.113, -7.653, 11.258], [6.231, -8.831, 11.258], [6.798, -5.887, 11.258], [2.606, -11.185, 11.258], [3.852, -12.952, 11.295], [4.419, -10.008, 11.295], [4.985, -7.064, 11.295], [5.552, -4.121, 11.295], [6.911, -13.54, 11.295], [7.478, -10.597, 11.295], [8.044, -7.653, 11.295], [-1.699, -8.831, 11.295], [-1.133, -5.887, 11.295], [-0.566, -2.944, 11.295], [11.103, -8.242, 11.295], [1.36, -9.419, 11.295], [1.926, -6.476, 11.295], [2.492, -3.532, 11.295], [6.911, -13.54, 9.201], [7.478, -10.597, 9.201], [8.044, -7.653, 9.201], [3.852, -12.952, 9.201], [-1.133, -5.887, 9.201], [-0.566, -2.944, 9.201], [-4.758, -8.242, 9.201], [1.36, -9.419, 9.201], [1.926, -6.476, 9.201], [2.492, -3.532, 9.201], [-1.699, -8.831, 9.201], [4.419, -10.008, 9.201], [4.985, -7.064, 9.201], [0.793, -12.363, 9.201], [6.798, -5.887, 9.168], [2.606, -11.185, 9.168], [3.172, -8.242, 9.168], [3.739, -5.298, 9.168], [5.098, -14.718, 9.168], [5.665, -11.774, 9.168], [6.231, -8.831, 9.168], [1.246, -1.766, 9.168], [-2.946, -7.064, 9.168], [8.724, -12.363, 9.168], [9.29, -9.419, 9.168], [-0.453, -10.597, 9.168], [0.113, -7.653, 9.168], [0.68, -4.71, 9.168], [5.098, -14.718, 7.21], [5.665, -11.774, 7.21], [6.231, -8.831, 7.21], [6.798, -5.887, 7.21], [-2.946, -7.064, 7.21], [8.724, -12.363, 7.21], [9.29, -9.419, 7.21], [-0.453, -10.597, 7.21], [0.113, -7.653, 7.21], [0.68, -4.71, 7.21], [1.246, -1.766, 7.21], [2.606, -11.185, 7.21], [3.172, -8.242, 7.21], [3.739, -5.298, 7.21], [4.985, -7.064, 7.056], [5.552, -4.121, 7.056], [1.36, -9.419, 7.056], [1.926, -6.476, 7.056], [8.044, -7.653, 7.056], [3.852, -12.952, 7.056], [4.419, -10.008, 7.056], [-0.566, -2.944, 7.056], [11.103, -8.242, 7.056], [6.911, -13.54, 7.056], [7.478, -10.597, 7.056], [2.492, -3.532, 7.056], [-1.699, -8.831, 7.056], [-1.133, -5.887, 7.056]]}}], "notes_on_the_results": {"notes": ["in the slab's own method the sheet's conduction edge lies at −0.04 eV from the Fermi level, so with 0.1 eV of smearing electrons enter that band and hold the Fermi level there; the electron barrier uses HSE06's edge with its spin–orbit shift, which lies at +0.17 eV from that one", "some of the sheet's atoms lie about a bond's length from the contact's, so mixed states may lie in its gap"]}, "run_times": ["starting structure from the learned potential PET-MAD, 2 runs (185 to 213 atoms): 90 to 100 s each on 16 vCPUs (AMD EPYC).", "r²SCAN+rVV10 relaxation in our DFT code, 2 runs (185 to 213 atoms): 444 to 525 s each on 60 vCPUs (AMD EPYC).", "r²SCAN+rVV10 single point in our DFT code, 2 runs (185 to 213 atoms): 327 to 368 s each on 60 vCPUs (AMD EPYC).", "r²SCAN+rVV10 single points on the whole and its two parts in our DFT code, 2 runs (185 to 213 atoms): 216 to 289 s each on 60 vCPUs (AMD EPYC)."]}